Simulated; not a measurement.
{"formula": "MgHfIrAl", "space_group": "F-43m", "property": "large polarons", "method": {"name": "r²SCAN, by Fröhlich's model and Feynman's solution of it, from the band masses, the Born charges and the vibrations at Γ", "program": "dft", "known_error": "In our tests on six simple semiconductors and halides, the electrons' coupling lay within 20% of the value that follows from measurements in five (listed by Devreese, arXiv:cond-mat/0004497) and was half of it in CuCl (whose measured phonon we took from memory), and holes, edges of d or f bands and compounds of Pb, Bi or Po weren't tested."}, "notes": ["Spin–orbit coupling is left out. Where an edge is made of the levels of Hf or Ir, other than s levels, it can change that carrier's mass severalfold, and the other values change with the mass.", "Masses are in electron masses, at the polar phonons' energy from each band edge, and α is the Fröhlich coupling. The model leaves out short-range forces, which can trap a carrier whatever its α.", "The remaining notes are on the crystal's structure and ground state.", "In an intermetallic compound, boride, carbide or silicide of a transition metal, the gap in r²SCAN can be too wide as well as too narrow."], "caution": "Some of these results are doubtful; see the notes after them.", "values": {"electron_frohlich_coupling": 0.785, "electron_polaron_binding_meV": 21, "electron_polaron_mass_m_e": 1.4, "hole_frohlich_coupling": 0.612, "hole_polaron_binding_meV": 17, "hole_polaron_mass_m_e": 0.93, "mean_longitudinal_polar_phonon_meV": 27}, "structure": {"cell": {"a": 6.387}, "sites": [["Mg", "4a", 0, 0, 0], ["Hf", "4c", 0.25, 0.25, 0.25], ["Ir", "4b", 0.5, 0.5, 0.5], ["Al", "4d", 0.75, 0.75, 0.75]], "relaxed_in": "r²SCAN", "starting_structure": "a calculated one from the Open Quantum Materials Database"}, "ground_state": {"method": "r²SCAN", "program": "dft", "energy_above_hull_meV_per_atom": 56, "magnetic_order": "none"}, "notes_on_the_results": {"notes": ["ε∞ is 16.41 and ε₀ is 33.2, and 1/ε∞ − 1/ε₀, as a mean over directions, is 0.0308. The longitudinal polar modes that screen most lie between 22 and 32 meV.", "Electrons, at X: the conductivity mass is 1.3, and α uses ⟨√m⟩² = 1.3. Summed over the polar modes, α is 0.79, and with a mean phonon of 27 meV the length √(ħ/2mω) is 10.6 Å. The polaron is bound by 21.3 meV, and its mass is 1.4.", "Holes, at L: the conductivity mass is 0.83, and α uses ⟨√m⟩² = 0.77, over 2 bands. Summed over the polar modes, α is 0.61, and with a mean phonon of 27 meV the length √(ħ/2mω) is 13.6 Å. The polaron is bound by 16.6 meV, and its mass is 0.93. By direction and band, the masses run from about 0.33 to 1.5 or more, so one mass stands for them only roughly.", "With so narrow a calculated gap, ε∞ and a light band's mass can be far off, and the polarons' values with them."]}, "run_times": {"this_property": ["r²SCAN DFPT Γ-point phonons, permittivity and Born charges with their ground state (4 atoms, 6×6×6 k-mesh, further k-points of its own for the field's response): 23 s on 4 vCPUs (Intel Xeon).", "r²SCAN single point with band energies, 2 runs (4 atoms, 5×5×5 k-mesh): 8 s (bands at 56 k-points) and 8 s (bands at 35 k-points) on 4 vCPUs (Intel Xeon).", "Together these used 2.6 vCPU-minutes."]}}